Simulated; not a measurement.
{"formula": "Nb2O5", "space_group": "P2_12_12_1", "property": "band gap", "method": {"name": "HSE06, without phonons or spin–orbit coupling, but for the values that name the coupling", "program": "dft"}, "notes": ["HSE06's band edges were sought on its k-mesh, at points where the ground state's bands lie at or near their edges, and where its own levels pointed to a narrower gap. So a place that symmetry doesn't fix is usually taken from those bands, and is only rough.", "Coordinates of k are in the reciprocal axes of the conventional cell."], "caution": "The crystal's structure or ground state is in some doubt; see the notes after the results.", "structure": {"cell": {"a": 5.068, "b": 7.406, "c": 10.91}, "sites": [["Nb", "4a", 0.0796, 0.052, 0.2429], ["Nb", "4a", 0.1646, 0.5891, 0.9549], ["O", "4a", 0.0141, -0.0144, 0.4144], ["O", "4a", 0.0583, 0.3087, 0.5464], ["O", "4a", 0.1034, 0.0108, 0.6849], ["O", "4a", 0.1373, 0.6142, 0.3907], ["O", "4a", 0.1161, 0.3027, 0.2927]], "relaxed_in": "r²SCAN", "starting_structure": "a calculated one from the Materials Project"}, "values": {"band_gap_eV": 4.58, "gap_type": "indirect", "valence_top_at": "near k = (0, 0.29, 0)", "conduction_bottom_at": "Γ", "least_direct_gap_eV": 4.61, "least_direct_gap_at": "near k = (0, 0.14, 0)", "band_gap_with_spin_orbit_eV": 4.56}, "measured": ["Measured on Nb2O5 (amorphous): band gap 3.4 eV.", "Measured on Nb2O5 (orthorhombic, Pbam): band gap 3.5 eV.", "Measured on Nb2O5 (phase not stated): band gap 3.4 eV (approximate).", "Measured on Nb2O5 (U3O8 type): band gap 3.3 eV."], "ground_state": {"method": "r²SCAN", "program": "dft", "energy_above_hull_meV_per_atom": 66, "band_gap_eV": 3.56, "magnetic_order": "none"}, "notes_on_the_results": {"notes": ["At their nearest, the two edges' k-points lie 0.25 Å⁻¹ apart.", "The gap with spin–orbit coupling is HSE06's, less the 0.02 eV that the coupling takes from the gap in r²SCAN on this structure.", "The remaining notes are on the crystal's structure and ground state.", "The crystal's relaxation moved far from the starting structure.", "The crystal lies 66 meV per atom above another structure of this formula, a measured one (COD 1528678) in space group C2/c."], "on_the_method": {"known_error": "In our tests on 35 oxides of early transition metals to which it gave over 4 eV, HSE06's gap was always wider than the measured one, mostly an edge of absorption, by 1.0 eV on average."}}, "run_times": {"this_property": ["HSE06 single point with band energies (28 atoms, 18 k-points, bands at 8 k-points): 69 s on 16 vCPUs (AMD EPYC).", "r²SCAN+SOC single point with band energies (28 atoms, 45 k-points, with a search for the band edges over many further k-points): 1.9 min on 16 vCPUs (AMD EPYC).", "Together these used 49 vCPU-minutes.", "Of these, the runs added for a study of the band edges with spin–orbit coupling (methods run: r²SCAN+SOC) used 30 vCPU-minutes.", "A calculation may also rest on runs that weren't added for it."]}}